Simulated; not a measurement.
{"formula": "KTl2IrBr8", "space_group": "P2/m", "property": "electric field gradients and quadrupole couplings", "method": {"name": "r²SCAN+rVV10", "program": "dft", "known_error": "These runs use's own PAW data, which differ from the ground state's."}, "notes": ["The gradients are for atoms at rest. Vzz is the tensor's principal value of largest size. A coupling is the size of eQVzz/h, for the isotope's tabulated quadrupole moment Q (Stone, IAEA, INDC(NDS)-0833, 2021). A site's number counts its element's sites in the structure's order.", "Spin–orbit coupling is left out, which can move the gradients at and beside Tl and Ir. In our tests it moved some heavy elements' by next to nothing, and Bi's in Bi₂Se₃ by over half.", "We haven't compared a gradient at Tl with measurement, so the known error doesn't cover it."], "caution": "The crystal's structure or ground state is in some doubt; see the notes after the results.", "structure": {"cell": {"a": 6.127, "b": 9.093, "c": 7.239, "beta": 111.75}, "sites": [["K", "1a", 0, 0, 0], ["Tl", "2k", 0, 0.2495, 0.5], ["Ir", "1b", 0, 0.5, 0], ["Br", "2m", 0.3062, 0, 0.706], ["Br", "2n", 0.2444, 0.5, 0.7959], ["Br", "4o", 0.2568, 0.307, 0.2185]], "relaxed_in": "r²SCAN+rVV10", "starting_structure": "a calculated one from the Alexandria database"}, "values": {"sites": {"K": {"Vzz_1e21_V_per_m2": 1.3, "asymmetry": 0.55, "isotope": "39K", "quadrupole_coupling_size_MHz": 1.9, "highest_NQR_line_MHz": 0.996}, "Tl": {"Vzz_1e21_V_per_m2": 7.06, "asymmetry": 0.79}, "Ir": {"Vzz_1e21_V_per_m2": 8.37, "asymmetry": 0.1, "Vzz_axis": "towards a neighbouring Br", "isotope": "191Ir", "quadrupole_coupling_size_MHz": 165, "highest_NQR_line_MHz": 82.8}, "Br1": {"Vzz_1e21_V_per_m2": 22.9, "asymmetry": 0.33, "isotope": "79Br", "quadrupole_coupling_size_MHz": 171, "highest_NQR_line_MHz": 86.9}, "Br2": {"Vzz_1e21_V_per_m2": 32.5, "asymmetry": 0.13, "isotope": "79Br", "quadrupole_coupling_size_MHz": 243, "highest_NQR_line_MHz": 122}, "Br3": {"Vzz_1e21_V_per_m2": 37.1, "asymmetry": 0.63, "isotope": "79Br", "quadrupole_coupling_size_MHz": 277, "highest_NQR_line_MHz": 147}}}, "ground_state": {"method": "r²SCAN+rVV10", "program": "dft", "energy_above_hull_meV_per_atom": 68, "magnetic_order": "none"}, "notes_on_the_results": {"notes": ["By Löwdin's projections in the DFT code, Ir's d orbitals hold 7.70 electrons, and dxy + dx²−y² − (dxz + dyz)/2 − dz² is +0.13, with z along the axis of Vzz. These counts move charge from anions to cations, so they compare only between sites with like neighbours, and to about 0.03 electron. A positive imbalance makes Vzz more positive, but uneven p orbitals, which aren't counted, often outweigh it.", "The gradient at Ir is less sure than the known error says.", "At K, Tl, Br1, Br2 and Br3, a coarser mesh of k-points may change the gradient by up to a quarter, or by 0.04 × 10²¹ V/m² where it is small.", "The remaining notes are on the crystal's structure and ground state.", "The crystal's strongest bonds, judged by their lengths, formed layers before its relaxation, and now form a three-dimensional network.", "In our runs, under 1% of the halogen-rich crystals that began from a measured structure were metals without moments. So the real crystal may distort, split its valences or take moments, and have a gap, though HSE06 seldom opened one in such a metal's own structure."]}, "run_times": {"this_property": ["r²SCAN+rVV10 single point with electric field gradients (12 atoms, 504 k-points): 2.7 min on 4 vCPUs (Intel Xeon).", "r²SCAN+rVV10 single point with electric field gradients on a coarser k-mesh as a check (12 atoms, 252 k-points): 57 s on 4 vCPUs (Intel Xeon).", "r²SCAN+rVV10 single point (12 atoms, 252 k-points): 31 s on 16 vCPUs (Intel Xeon).", "Together these used 23 vCPU-minutes."]}}